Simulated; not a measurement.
{"formula": "MnP3O9", "space_group": "P-1", "property": "altermagnetism and spin splitting", "method": {"name": "r²SCAN+U (U = 1.7 eV on Mn)", "program": "dft", "known_error": "Its classing of a given order agreed with a second analysis for all 137 antiferromagnets in our tests, so it is as sure as the calculated order and structure."}, "notes": ["These values belong to the calculated collinear order, which may well not be the real one, and another order would have others.", "The remaining notes are on the crystal's structure and ground state.", "In our tests on oxides, the gap in r²SCAN with a U missed measured ones by 0.5 eV on average, and was about as often too wide as too narrow.", "r²SCAN+U can choose the wrong magnetic order, or give one to a crystal that really has none."], "caution": "The crystal's structure or ground state is in some doubt; see the notes after the results.", "values": {"is_altermagnet": false, "largest_spin_moment_within_a_sphere_μB": 3.32}, "structure": {"cell": {"a": 6.699, "b": 6.995, "c": 7.173, "alpha": 95.05, "beta": 102.7, "gamma": 92.82}, "sites": [["Mn", "2i", 0.1028, 0.1694, 0.352], ["P", "2i", 0.0963, 0.6649, 0.3007], ["P", "2i", 0.2159, 0.1351, 0.9487], ["P", "2i", 0.4613, 0.3088, 0.7137], ["O", "2i", 0.0629, 0.2993, 0.8936], ["O", "2i", 0.0594, 0.8128, 0.4552], ["O", "2i", 0.0834, 0.4589, 0.3245], ["O", "2i", 0.1341, 0.9456, 0.8357], ["O", "2i", 0.2612, 0.1336, 0.1627], ["O", "2i", 0.35, 0.1754, 0.5394], ["O", "2i", 0.303, 0.7386, 0.254], ["O", "2i", 0.4209, 0.2047, 0.8978], ["O", "2i", 0.4261, 0.5126, 0.7278]], "relaxed_in": "r²SCAN+U (U = 1.7 eV on Mn)", "starting_structure": "a calculated one from the Materials Project"}, "ground_state": {"method": "r²SCAN+U", "program": "dft", "energy_above_hull_meV_per_atom": 53, "magnetic_order": "antiferromagnetic"}, "notes_on_the_results": {"notes": ["In the calculated order, spins are opposed in all of the Mn–Mn pairs at 3.72 Å and in all at 5.25 Å. The real crystal's pattern can be another.", "It isn't an altermagnet, since an inversion takes one spin's atoms to the other's, which makes the two spins' bands the same at every k-point. None of the orders that were searched is one.", "The remaining notes are on the crystal's structure and ground state.", "The crystal's relaxation moved far from the starting structure.", "The crystal lies 53 meV per atom above another structure of this formula, one from the Materials Project in space group Pccn."]}}